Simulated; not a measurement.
{"formula": "NpBrCl2", "space_group": "Cc", "property": "electric field gradients and quadrupole couplings", "method": {"name": "r²SCAN+U (U = 1 eV on Np)", "program": "dft", "known_error": "In our tests on 74 crystals, none a known magnet or with a U, 83 quadrupole couplings lay typically 10% from the measured ones, but small ones can be far off, and in four salts with nearly degenerate d orbitals Fe's Mössbauer splittings were mostly 1.6 to 3 times too large."}, "notes": ["The gradients are for atoms at rest. Vzz is the tensor's principal value of largest size. A coupling is the size of eQVzz/h, for the isotope's tabulated quadrupole moment Q (Stone, IAEA, INDC(NDS)-0833, 2021). A site's number counts its element's sites in the structure's order.", "Spin–orbit coupling is left out, which can move the gradients at and beside Np. In our tests it moved some heavy elements' by next to nothing, and Bi's in Bi₂Se₃ by over half.", "The gradients are those of the magnetic state, whose order, uneven filling of the orbitals or slight distortion can give a site a gradient or an asymmetry that the structure's symmetry forbids. Where it makes a site's atoms differ, the largest is given. An NQR line leaves out the hyperfine field of that order, which would split it.", "The remaining notes are on the crystal's structure and ground state.", "The ground state's moments on neptunium are the spins alone, without the orbital moments that spin–orbit coupling brings. The real moments on neptunium, and their order, may be quite different, or they may vanish.", "With spin–orbit coupling a gap in r²SCAN+U is usually too narrow, so it needn't be nearer the real one than the gap without.", "r²SCAN+U can choose the wrong magnetic order, or give one to a crystal that really has none."], "caution": "The crystal's structure or ground state is in some doubt; see the notes after the results.", "values": {"sites": {"Np": {"Vzz_1e21_V_per_m2": null}, "Br": {"Vzz_1e21_V_per_m2": -9.23, "asymmetry": 0.21, "isotope": "79Br", "quadrupole_coupling_size_MHz": 68.9, "highest_NQR_line_MHz": 34.7}, "Cl1": {"Vzz_1e21_V_per_m2": 7.04, "asymmetry": 0.1, "Vzz_axis": "towards a neighbouring Np", "isotope": "35Cl", "quadrupole_coupling_size_MHz": 13.9, "highest_NQR_line_MHz": 6.96}, "Cl2": {"Vzz_1e21_V_per_m2": -4.0, "asymmetry": 0.61, "Vzz_axis": "at 90° to its shortest bond (to Np)", "isotope": "35Cl", "quadrupole_coupling_size_MHz": 7.9, "highest_NQR_line_MHz": 4.19}}}, "structure": {"cell": {"a": 6.877, "b": 11.929, "c": 7.381, "beta": 111.33}, "sites": [["Np", "4a", 0, 0.0929, 0], ["Br", "4a", 0.2529, 0.0814, 0.7581], ["Cl", "4a", 0.2544, 0.2477, 0.2528], ["Cl", "4a", 0.2747, 0.4313, 0.7392]], "relaxed_in": "r²SCAN+U (U = 1 eV on Np)", "starting_structure": "a calculated one from the Alexandria database"}, "ground_state": {"method": "r²SCAN+U", "program": "dft", "energy_above_hull_meV_per_atom": 87, "magnetic_order": "ferromagnetic", "kind_of_order_is_decided_in_this_method": false}, "notes_on_the_results": {"notes": ["In 10²¹ V/m², Vzz comes out as −15.4 (asymmetry 0.40) at Np. That isn't given as a value, since the f shell may be partly filled, and this calculation can't be relied on for which of its orbitals are filled.", "By Löwdin's projections, Cl1's p orbital along the axis of Vzz holds 1.71 electrons, and the two across it 1.86 each on average; Cl2's p orbital along the axis of Vzz holds 1.85 electrons, and the two across it 1.77 each on average. These counts move charge from anions to cations, so they compare only between sites with like neighbours, and to about 0.03 electron. In our tests an imbalance of under 0.2 electron followed the gradient poorly.", "The remaining notes are on the crystal's structure and ground state.", "The magnetic order is undecided, since the lowest states are too close to rank with confidence.", "The gap depends on the order: in r²SCAN+U and on the same k-points, another state, with opposed spins and no net moment, has a gap that is 0.33 eV wider.", "The electrons with a U may settle in several states, and this is the lowest that a search found in this cell."]}, "run_times": {"this_property": ["r²SCAN+U single point with electric field gradients (8 atoms, 192 k-points, spin-polarised): 90 s on 16 vCPUs (Intel Xeon).", "r²SCAN+U single point (8 atoms, 192 k-points, spin-polarised): 33 s on 16 vCPUs (AMD EPYC).", "Together these used 33 vCPU-minutes."]}}